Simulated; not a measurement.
{"formula": "CaFeTaO5", "space_group": "C2/c", "property": "band gap", "method": {"name": "HSE06, without phonons or spin–orbit coupling, but for the values that name the coupling", "program": "dft", "known_error": "In our tests on 44 magnetic insulators of 3d metals, HSE06 missed the measured gap, mostly an edge of absorption, by 0.7 eV on average, and was usually too wide."}, "notes": ["Whether the gap is direct is judged in the zone of the magnetic cell, which is twice as large as the crystal's primitive cell and folds its bands.", "Excitations within a partly filled d shell can absorb light far below this gap.", "That is with the moments along c, and is only an estimate, since a magnet's band edges may be other states in the two methods.", "The remaining notes are on the crystal's structure and ground state.", "r²SCAN+U can choose the wrong magnetic order, or give one to a crystal that really has none."], "structure": {"cell": {"a": 6.805, "b": 9.145, "c": 7.462, "beta": 114.26}, "sites": [["Ca", "4e", 0, 0.328, 0.25], ["Fe", "4e", 0, 0.6836, 0.25], ["Ta", "4a", 0, 0, 0], ["O", "4e", 0, 0.0694, 0.25], ["O", "8f", 0.1046, 0.2008, 0.6013], ["O", "8f", 0.1944, 0.4492, 0.9184]], "relaxed_in": "r²SCAN+U (U = 2.5 eV on Fe)", "starting_structure": "a calculated one from the Open Quantum Materials Database"}, "values": {"band_gap_eV": 4.29, "gap_type": "indirect, but nearly direct", "least_direct_gap_eV": 4.31, "band_gap_with_spin_orbit_eV": 4.27, "sizes_of_the_largest_moments_within_atomic_spheres_μB": {"Fe": 3.79, "O": 0.15}}, "ground_state": {"method": "r²SCAN+U", "program": "dft", "energy_above_hull_meV_per_atom": 47, "band_gap_eV": 3.17, "band_gap_with_spin_orbit_eV": 3.15, "magnetic_order": "antiferromagnetic"}, "notes_on_the_results": {"notes": ["The gap with spin–orbit coupling is HSE06's, less the 0.02 eV that the coupling takes from the gap in r²SCAN+U on this structure."]}, "run_times": {"this_property": ["HSE06 single point with band energies (32 atoms, 12 k-points, bands at 7 k-points, spin-polarised): 64 s on 16 vCPUs (AMD EPYC)."]}}